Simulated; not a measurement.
{"material": "amorphous Sb₅₂Te₄₈", "nominal_atomic_percent": {"Sb": 52.0, "Te": 48.0}, "how_its_cells_were_made": "A learned potential (a NEP) cooled 6 melts of about 100 atoms (starting temperature 1200 K) at 2.1 to 6.3 K/ps, under 0.3 GPa, and another, PET-MAD, annealed them. VASP, in r²SCAN+rVV10 without spin, then relaxed each glass's atoms and volume at 0 K. The melts were cooled under a load, which was chosen to bring six trial glasses near their measured densities. So fast a quench leaves more disorder than a real glass has, and the composition may really crystallise or unmix.", "cell": "Number 2 of 6. One cell's values scatter about the glass's.", "atoms_in_the_cell": {"Sb": 52, "Te": 48}, "structure": {"method": "A learned potential's quench, last relaxed in r²SCAN+rVV10 by our DFT code.", "cubic_cell_side_angstrom": 15.235, "positions_angstrom": {"Sb": [[7.7, 3.51, 11.69], [12.99, 7.19, 12.68], [6.18, 7.31, 12.62], [15.04, 10.13, 2.86], [3.93, 1.8, 10.78], [10.66, 13.34, 6.3], [2.98, 5.79, 6.06], [11.75, 13.26, 13.34], [6.2, 6.59, 1.93], [14.6, 9.94, 9.05], [5.3, 1.4, 14.74], [1.42, 6.41, 14.59], [4.8, 0.88, 3.27], [0.15, 0.28, 14.16], [5.6, 2.68, 7.12], [13.91, 4.49, 9.42], [8.49, 14.12, 2.4], [4.8, 12.26, 11.0], [1.68, 2.6, 4.51], [2.37, 12.73, 7.52], [3.46, 8.47, 8.99], [13.49, 14.05, 6.97], [9.74, 6.82, 14.06], [4.14, 10.03, 6.65], [6.01, 9.36, 1.1], [12.17, 3.3, 5.57], [4.13, 8.12, 14.5], [13.14, 6.78, 1.57], [3.3, 13.93, 4.63], [13.3, 13.02, 9.63], [11.78, 6.23, 10.23], [1.07, 6.02, 9.97], [9.29, 1.59, 0.6], [11.72, 14.97, 10.99], [13.83, 5.38, 6.67], [10.58, 8.07, 1.29], [6.63, 0.42, 5.58], [6.97, 6.51, 5.96], [6.77, 11.0, 7.54], [9.06, 10.09, 11.2], [0.52, 14.23, 10.62], [14.09, 2.79, 1.73], [7.25, 5.47, 14.64], [8.29, 3.88, 7.28], [8.81, 10.11, 3.74], [7.8, 12.62, 4.89], [11.85, 10.55, 0.2], [3.49, 11.23, 1.35], [11.38, 10.8, 5.04], [9.15, 14.0, 9.99], [2.88, 4.89, 1.46], [9.4, 1.09, 7.43]], "Te": [[8.01, 0.71, 13.54], [8.19, 12.55, 12.26], [5.11, 13.68, 8.51], [0.91, 7.93, 7.57], [6.18, 9.74, 10.07], [11.78, 10.46, 12.49], [11.02, 5.82, 6.45], [3.68, 15.03, 12.72], [3.0, 10.52, 13.67], [2.36, 8.9, 2.59], [4.82, 8.03, 4.81], [1.33, 0.1, 8.05], [4.66, 5.93, 8.34], [1.46, 3.49, 7.17], [14.8, 1.5, 11.65], [5.43, 14.29, 1.18], [11.11, 14.69, 3.57], [2.5, 2.19, 0.91], [14.86, 11.45, 6.5], [8.53, 8.83, 6.69], [2.18, 11.37, 10.16], [0.79, 5.07, 3.38], [8.51, 6.29, 3.5], [7.06, 2.8, 1.75], [10.79, 3.9, 14.51], [1.63, 4.33, 12.7], [12.63, 12.35, 3.04], [11.78, 4.31, 2.55], [4.59, 4.0, 12.48], [5.15, 11.83, 3.97], [8.01, 5.44, 9.61], [0.23, 8.11, 11.67], [14.14, 4.85, 13.95], [14.4, 1.3, 4.13], [8.94, 11.68, 1.12], [1.55, 13.26, 2.59], [14.52, 9.35, 0.17], [12.96, 0.5, 0.38], [13.37, 8.12, 4.07], [6.64, 1.42, 10.03], [10.61, 3.19, 11.86], [14.59, 12.88, 13.39], [12.11, 8.64, 8.73], [12.1, 1.67, 8.02], [10.0, 11.68, 8.69], [4.89, 4.14, 4.68], [7.93, 9.25, 13.79], [9.0, 1.77, 4.64]]}}, "density": {"method": "The volume that VASP's r²SCAN+rVV10 gave after the learned potential's quench.", "known_error": "It was about 4% under the measured density in 32 chalcogenide glasses and films.", "g_per_cm3": 5.85}, "thermal_conductivity": {"method": "Calculated by the harmonic theory of Allen and Feldman, in r²SCAN+rVV10 without spin, by our plane-wave PAW DFT code. That relaxed the cell's atoms again at its volume, to 0.003 eV/Å, and found its force constants by perturbation theory, at 300 eV and Γ. They were interpolated to 4×4×4 wavevectors. The long-ranged forces of the Born charges are left out in this cell, where the filled and empty levels at that k-point, which may be a defect's, lie within 0.5 eV, and the levels there are smeared by 0.05 eV. A mode's diffusivity sums its couplings to the others by the heat flux, and we gave that sum's delta function a Gaussian's standard deviation of 0.26 meV, which is four spacings of the lower half of the modes. The modes have Bose–Einstein statistics, and the structure is frozen at every temperature. Anharmonicity, the long free paths of sound waves, any electrons' heat and a film's interfaces are left out.", "known_error": "It usually reads low, and it failed its check on changes. For about 35 chalcogenide glasses and films at room temperature, it gave a median of about 0.75 of the measured value, and 0.6 to 1.15 for eight in ten. Most bulk selenides read about 0.7, as did Ge₂Sb₂Te₅, the best-measured film, while one laboratory's films and two Te-rich glasses mostly read high. It followed the changes among bulk Ge–Ga–Se glasses, but among like tellurides it did worse than assuming none. Other temperatures are unchecked, and many such glasses soften or crystallise below 600 K.", "cautions": ["Some of these results are doubtful; see the notes after them."], "at_300_k_w_per_m_k": 0.175, "along_x_y_and_z_at_300_k_w_per_m_k": [0.185, 0.164, 0.176], "by_temperature_w_per_m_k": {"100 K": 0.165, "150 K": 0.171, "200 K": 0.173, "250 K": 0.174, "300 K": 0.175, "400 K": 0.176, "500 K": 0.176, "600 K": 0.176}, "notes_on_the_results": {"cautions": ["In this cell, some interpolated modes away from Γ are imaginary, and are left out.", "In this cell, halving or doubling the Gaussian changes the value at 300 K by 11%.", "In this cell, halving or doubling the Gaussian changes the value at 100 K by 11%."]}}, "notes_on_the_results": {"remarks": ["6 of the 6 melts showed Bragg peaks at first, and ended amorphous only when cooled again, faster."]}, "run_times": ["r²SCAN+rVV10 relaxation, perturbation theory and Allen–Feldman sums in our DFT code (100 atoms): 3,031 s on 16 vCPUs (AMD EPYC)."]}